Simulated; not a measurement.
{"formula": "Cs2TeI6", "space_group": "Fm-3m", "property": "point defect", "of": {"defect": "Nb on Te's site"}, "method": {"name": "r²SCAN+rVV10 supercell at one k-point, searched from several starting structures in PBEsol, corrected for its size, and set against HSE06's band edges", "program": "VASP 6.6.1, with our DFT code for the band edges and the permittivity, and pydefect 0.10.1 for the correction"}, "notes": ["Charges from +1 to −1 were calculated, in a supercell of 54 atoms whose images lie 14.3 Å apart. There, at one mean-value k-point, away from Γ, VASP relaxed eleven defect structures with PBEsol, and then, with r²SCAN+rVV10, the best at each charge that the defect held. A relaxation stops, often at its first step in the second functional, once it is predicted to gain under 4 meV more in the first or 8 meV in the second, and that gain is counted. One that runs out of steps may have up to 50 meV left. The size correction (after Kumagai and Oba) uses a static permittivity of 9.0.", "Where Nb has a partly filled d or f shell, its levels are less sure, since r²SCAN misplaces such a shell.", "Only the nearest neighbours are listed, so longer bonds may be left out.", "The remaining notes are on the crystal's structure and ground state.", "The gap of a halide in r²SCAN+rVV10 is typically 25 to 35% too narrow, by our tests.", "With spin–orbit coupling a gap in r²SCAN+rVV10 is usually too narrow, so it needn't be nearer the real one than the gap without."], "caution": "Some of these results are doubtful; see the notes after them.", "structure": {"cell": {"a": 11.683}, "sites": [["Cs", "8c", 0.25, 0.25, 0.25], ["Te", "4a", 0, 0, 0], ["I", "24e", 0.252, 0, 0]], "relaxed_in": "r²SCAN+rVV10", "starting_structure": "a calculated one from the Materials Project"}, "values": {"host_band_gap_eV": 1.77, "stable_charges": [1, 0], "transition_levels": [{"charges": "+1/0", "above_valence_band_eV": 0.8, "below_conduction_band_eV": 0.97}], "formation_energy_with_fermi_level_at_valence_band_top_eV": {"+1": -0.66, "0": 0.14, "-1": 1.92}, "formation_energy_with_fermi_level_in_mid_gap_eV": 0.14, "growth_for_these_energies": {"chemical_potentials_from_elements_at_0_K_eV": {"Nb": -1.95, "Te": 0.0}, "in_equilibrium_with": ["elemental Te", "solid CsI from the Materials Project", "solid NbTe₄I (structure by analogy)"]}, "unpaired_electrons": {"+1": 0, "0": 1}, "capture_of_a_carrier": {"charge_before": 1, "captures": "electron", "zero_phonon_line_eV": 0.97, "relaxation_energy_eV": 0.25, "mean_phonon_energy_meV": 11, "huang_rhys_factor": 23.1, "classical_barrier_to_nonradiative_capture_eV": 0.52, "emission_peak_if_radiative_eV": 0.72, "emission_width_at_300_K_eV": 0.27}}, "ground_state": {"method": "r²SCAN+rVV10", "program": "our DFT code", "energy_above_hull_meV_per_atom": 0, "magnetic_order": "none"}, "notes_on_the_results": {"notes": ["Aligned by the mean electrostatic potential, HSE06's valence-band top lies 0.19 eV below r²SCAN+rVV10's, and its conduction-band bottom 0.13 eV above r²SCAN+rVV10's, whose gap is 1.46 eV with the supercell's settings. These values leave out spin–orbit coupling, which narrows the ground state's gap by 0.23 eV. Unless it is said below, a deep level stays put while those edges move, so its depth changes by that edge's shift.", "No negative state was found to be stable in the gap (though −1 misses by under 0.01 eV).", "At a charge of +1, it has 6 I at 2.78 Å, where Te had 6 I at 2.94 Å. At a charge of 0, with one unpaired electron and 96% of the atoms' spin on one Nb, it has 6 I at 2.83 Å, where Te had 6 I at 2.94 Å.", "By these energies the crystal can't form from I₂ at 1000 K and 1 bar (−1.06 eV for I), so the growth that needs the least of that gas is taken, whether or not it is the best.", "At a charge of +1 the defect can capture an electron from the conduction-band bottom, which frees 0.97 eV. The atoms then move, by 4.9 amu^½ Å in mass-weighted distance, and give 0.25 eV to phonons, so the emission peaks at 0.72 eV. Of that relaxation, 0.13 eV is the correction for the cell's size, mostly for the ions' polarisation beyond it. The motion and its forces are only those within the cell. By the forces that set off that motion, the phonons' mean energy is 11 meV, and so the Huang–Rhys factor is 23. That makes the band 0.12 eV wide at half its height in the cold, and 0.27 eV at 300 K. The two states' parabolas cross 0.52 eV up, which is the classical barrier to capture without light. Any error in HSE06's gap passes into these energies. Stiff modes rule the phonons' mean energy, so the Huang–Rhys factor is a lower bound. In our tests in GaN, this method's emission peaks were 0.15 to 0.9 eV too low.", "With the Fermi level less than 0.66 eV above the valence-band top its energy is below zero, so it would form until it had pushed the Fermi level back."], "on_the_method": {"known_error": "Twenty donors' levels were 0.15 eV from measured ones on average, but the seven deeper than 0.1 eV were 0.4 off and the worst 1.4; formation energies were 0.5 eV off for Schottky and Frenkel pairs, nearly all in halides, and a like calculation of neutral oxygen vacancies was 0.8 eV off."}}, "run_times": {"this_property": ["Our DFT code, r²SCAN single point, 2 runs (9 atoms): 7 s (3×3×3 k-mesh) and 9 s (5×5×5 k-mesh) on 4 vCPUs (Intel Xeon).", "Our DFT code, r²SCAN single point with band energies, 3 runs (9 atoms, 3×3×3 k-mesh): from 9 s (bands at 15 k-points) to 11 s (bands at 22 k-points) on 4 vCPUs (Intel Xeon), summing to 30 s.", "Our DFT code, HSE06 single point (9 atoms, 4×4×4 k-mesh): 51 s on 16 vCPUs (Intel Xeon).", "Our DFT code, r²SCAN single point with band energies (9 atoms, 4×4×4 k-mesh, bands at 4 k-points): 11 s on 4 vCPUs (Intel Xeon).", "Our DFT code, r²SCAN DFPT Γ-point phonons, permittivity and Born charges with their ground state (9 atoms, 4×4×4 k-mesh, further k-points of its own for the field's response): 54 s on 16 vCPUs (Intel Xeon).", "pydefect, finite-size charge corrections, 11 runs: 2 to 3 s each on 4 vCPUs (AMD EPYC), summing to 30 s.", "Its runs, timed or not, include those on the perfect crystal, and any on an element, but not those behind its hull of competing phases."]}}